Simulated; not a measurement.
{"formula": "Cs3Cd2GeBr9", "space_group": "P-3m1", "property": "relaxed structure and formation energy", "method": {"name": "r²SCAN+rVV10", "program": "dft"}, "notes": ["A learned potential took the relaxation's first steps, and DFT finished it. No distortion of lower symmetry was looked for, except any that an order of spins or orbitals brings, so the crystal may be unstable against one.", "The hull is built from a list of measured and predicted phases of these elements, in the same method. Most of those were relaxed by a learned potential and then loosely by DFT, which in a few left the potential's cell as it was.", "A label such as Cs1 counts that element's sites, in the structure's order.", "The formation energy is relative to bcc Cs, hcp Cd, diamond Ge and solid Br₂.", "Our list of phases has no other structure of this formula, so none was compared.", "The gap of a halide in r²SCAN+rVV10 is typically 25 to 35% too narrow, by our tests."], "values": {"formation_energy_eV_per_atom": -1.396, "energy_above_hull_meV_per_atom": 16, "cohesive_energy_eV_per_atom": 2.89, "band_gap_eV": 1.25, "gap_is_direct": false, "least_direct_gap_eV": 2.25, "density_g_per_cm3": 4.72, "volume_Å3_per_atom": 33.21, "magnetic_order": "none", "dimensions_of_bonding": 3, "is_polar": false, "nearest_neighbours_Å": {"Cd–Br": 2.75, "Ge–Br": 2.75, "Cs–Br": 3.88}, "neighbours": {"Cs1": "12 Br at 3.89 Å [CsBr₁₂ cuboctahedron]", "Cs2": "12 Br (3 at 3.88 and 9 at 3.89 Å) [CsBr₁₂ cuboctahedron]", "Cd": "6 Br at 2.75 Å [CdBr₆ octahedron]", "Ge": "6 Br at 2.75 Å [GeBr₆ octahedron]", "Br1": "2 Cd at 2.75 Å (180° apart) and 4 Cs at 3.89 Å", "Br2": "1 Ge at 2.75 Å, 1 Cd at 2.75 Å (Ge–Br–Cd 180°) and 4 Cs (1 at 3.88 and 3 at 3.89 Å)"}, "lowest_mixture_of_other_formulas": [{"formula": "CsCdBr3", "space_group": "P6_3/mmc", "share_of_atoms": 0.667, "formation_energy_eV_per_atom": -1.498, "structure_is_from": "the Materials Project"}, {"formula": "CsGeBr3", "space_group": "R3m", "share_of_atoms": 0.333, "formation_energy_eV_per_atom": -1.239, "structure_is_from": "the Materials Project"}], "energy_above_that_mixture_meV_per_atom": 16}, "structure": {"cell": {"a": 7.774, "c": 9.519}, "sites": [["Cs", "1a", 0, 0, 0], ["Cs", "2d", "1/3", "2/3", 0.3332], ["Cd", "2d", "1/3", "2/3", 0.8332], ["Ge", "1b", 0, 0, 0.5], ["Br", "3e", 0.5, 0, 0], ["Br", "6i", 0.1667, 0.8333, 0.6664]], "relaxed_in": "r²SCAN+rVV10", "before_relaxation": {"source": "a calculated one from the Alexandria database", "space_group": "P-3m1", "cell": {"a": 7.936, "c": 9.712}, "sites": [["Cs", "1a", 0, 0, 0], ["Cs", "2d", "1/3", "2/3", 0.3322], ["Cd", "2d", "1/3", "2/3", 0.8326], ["Ge", "1b", 0, 0, 0.5], ["Br", "3e", 0.5, 0, 0], ["Br", "6i", 0.1663, 0.8337, 0.666]]}}, "notes_on_the_results": {"notes": ["Through its 6 Br, Cd shares corners with 3 Cd (Cd–Br–Cd 180°) and 3 Ge. Through its 6 Br, Ge shares corners with 6 Cd. That count leaves out Cs.", "No moments survive from a start with parallel spins.", "The band gap is indirect, from H to A. The least direct gap lies at A."], "on_the_method": {"known_error": "On compounds with a large volume per atom in our tests, it missed measured formation enthalpies by 0.06 eV per atom and volumes by 1.7% on average. Its competing phases and elements may have used any of our builds. Put on one zero, their energies agreed within 0.13 meV per atom in nine of ten, but about one magnetic run in fifty ended in another state."}}, "run_times": {"relaxation_and_ground_state": ["The learned potential PET-MAD, first guess at the structure, which DFT may not use (15 atoms): 13 s on 4 vCPUs (AMD EPYC).", "r²SCAN+rVV10 single point, 2 runs (15 atoms): 29 s (18 k-points, spin-polarised) and 34 s (100 k-points) on 4 vCPUs (Intel Xeon).", "r²SCAN+rVV10 relaxation (15 atoms, 18 k-points, 4 steps): 26 s on 4 vCPUs (Intel Xeon).", "r²SCAN+rVV10 single point with band energies, 2 runs (15 atoms, 18 k-points): 8 s (bands at 45 k-points) and 12 s (bands at 43 k-points) on 16 vCPUs.", "Together these used 12 vCPU-minutes."]}}